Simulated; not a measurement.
{"material": "I4/m Nb₂₁S₈(110) on Cmcm V₂B₃(111)", "family": "joints between two conductors", "design": {"substrate": "V2B3", "film": "Nb21S8", "fit": 1}, "method": "One abrupt interface between two stoichiometric slabs in vacuum, at 0 K, with the film strained to the substrate. Indices are on the axes of each space group's standard setting. Each crystal was relaxed beforehand in r²SCAN+rVV10 in VASP. The learned potential PET-MAD ranked its faces and endings, and with D3 chose the arrangement, and but for magnetic metals and some other magnets set the film's thinning and inner displacements and each slab's far face, which DFT holds as they are. r²SCAN+rVV10 in our DFT code (PAW, 480 eV, dipole correction) relaxed up to 6 Å on each side of the interface, and the same atoms of each slab alone, for up to three pairs of endings. The values are those of the pair with the highest work of separation less the cost of its two cuts, which is the potential's less what the bare slabs gain in DFT.", "check_against_measurements": {"summary": "The works were compared with published values for 30 pairs. The 6 pairs of solid elements, whose values rest on estimated surface energies, were 0.27 J/m² off (root mean square), but the 24 of a metal on a carbide, nitride or boride, mostly measured as liquid drops and then raised by 28% (the median by which the solid metals' calculated surface energies exceed their liquids' measured surface tensions), were 1.3 J/m² too high on average, and their differences hardly beat predicting none (1.15 against 1.26 J/m²). The work functions of 41 faces, nearly all of elements, were 0.31 eV off, and 0.11 eV too low on average. Works between other compounds, and the distance, are unchecked. About a fifth of the library was added after this comparison: most of its magnets, ordered alloys and semimetals, every crystal of over 24 atoms, and those with Pr, Nd or a noble gas.", "properties": {"work of separation": {"bar": "missed, with an error in a change of 1.18 J/m², against a bar of 0.45 and 1.44 for predicting no change", "least_change_taken_as_resolved": "1.45 J/m²"}, "contact potential": {"bar": "missed, with an error in a change of 0.41 eV, against a bar of 0.30 and 0.82 for predicting no change", "least_change_taken_as_resolved": "0.45 eV"}}}, "warnings": ["Only those faces of Nb₂₁S₈ that have small cells were tried, so it may have one of lower energy.", "Nothing tests how far the two crystals would react in time, or whether this interface could be grown. Other faces, endings or oxygen contents can give very different values."], "caution": "Some of these results are doubtful; see the notes after them.", "substrate": {"formula": "V2B3", "space_group": "Cmcm", "lattice_lengths_A": [3.02, 18.328, 2.968], "face": "(111)", "cells_in_the_ending": 1, "outer_planes_before_relaxing": "V₂B, B at 0.3 Å, VB₂ at 0.8 Å, VB₂ at 1.6 Å", "on_the_relaxed_bare_face": "each element's outermost atom lies at a depth of 0.0 Å for B and 0.1 Å for V", "bare_work_function_eV": 4.83}, "film": {"formula": "Nb21S8", "space_group": "I4/m", "lattice_lengths_A": [16.8, 16.8, 3.359], "face": "(110)", "cells_in_the_ending": 1, "outer_planes_before_relaxing": "Nb, Nb at 0.5 Å, Nb₂ at 1.4 Å, NbS at 2.0 Å", "on_the_relaxed_bare_face": "each element's outermost atom lies at a depth of 0.0 Å for Nb and 1.4 Å for S", "note": "The lattice lengths are the unstrained crystal's, and the bare levels the strained film's.", "bare_work_function_eV": 3.55}, "fit": "3 cells of Nb₂₁S₈(110) on 3 of V₂B₃(111), with [001] along [11-2], in 117.2 Å² and 237 atoms; the film is strained by +2.9% and −4.9% in the plane and +1.1% along its normal", "values": {"work_of_separation_J_per_m2": 4.3, "shortest_distance_across_A": 2.18, "contact_potential_eV": -1.27}, "standard_errors": {"work_of_separation_J_per_m2": 0.07, "contact_potential_eV": 0.08, "shortest_distance_across_A": 0.05}, "definitions": {"work_of_separation_J_per_m2": "The energy to part the interface into two relaxed slabs, with the film still strained.", "shortest_distance_across_A": "The shortest distance between an atom of the substrate and one of the film.", "contact_potential_eV": "The film's work function less the substrate's, on the bare faces that join.", "standard_errors": "Rough allowances for tied endings, a field in a slab, charge in r²SCAN's bands or a semimetal's gap on the k-mesh. They aren't statistical, and leave out the method's own error."}, "search": ["the learned potential PET-MAD, with D3's dispersion, relaxed 96 placings of 6 pairs of endings, and has a work of separation of 4.77 J/m² for this one", "V₂B₃ ends, before relaxing and in one cell of its face, in V₂B, B at 0.3 Å, VB₂ at 0.8 Å, VB₂ at 1.6 Å", "Nb₂₁S₈ ends, before relaxing and in one cell of its face, in Nb, Nb at 0.5 Å, Nb₂ at 1.4 Å, NbS at 2.0 Å"], "other_endings": ["in the same DFT with V₂B₃ ending in VB₂, V₂B at 0.7 Å, B at 0.9 Å, VB₂ at 1.4 Å, which ranks 0.09 J/m² behind: contact potential −1.21 eV and work of separation 4.20 J/m², with a bare work function of 4.76 eV for V₂B₃ and Nb–B nearest across (its joined cell's furthest atom, of Nb, moved 1.65 Å; less sure, for a rearranged joined cell)", "in the same DFT with V₂B₃ ending in VB₂, VB₂ at 0.9 Å, V₂B at 1.5 Å, B at 1.7 Å, which ranks 0.12 J/m² behind: contact potential −1.12 eV and work of separation 4.16 J/m², with a bare work function of 4.67 eV for V₂B₃ and Nb–B nearest across (its joined cell's furthest atom, of Nb, moved 2.45 Å; less sure, for a rearranged joined cell and the start of a reaction or of mixing)", "another pair of endings ties with the first, in this ranking or in the potential's alone, so its values could have come first"], "bonding": "shortest distance across 2.18 Å (Nb–B, the film's atom first); contacts within 1.17 times their covalent radii and 0.7 Å of both atoms' shortest: Nb–B 25.6 per nm² at 2.18–2.90 Å, Nb–V 14.5 per nm² at 2.40–3.09 Å", "structure": {"cell_A": [[3.158, 9.225, 0.0], [-12.704, 0.0, 0.0], [0.0, 0.0, 35.84]], "symbols": "B V B B V B B V V B B V B B V B B V V B B V B B V B B V V B B V B B V B B V V B B V B B V B B V V B B V B B V B B V V B B V B B V B B V V B B V B B V B B V V B B V B B V B B V V B B V B B V B B V V B B V B B V B B V V B B V B B V B B V V B B V B B V B B V V B B V B B V B B V V B B V B B V B B V V B S Nb Nb S Nb S Nb Nb Nb S Nb S Nb Nb S Nb Nb Nb Nb S Nb Nb Nb Nb S Nb Nb Nb Nb S Nb Nb S Nb S Nb Nb Nb S Nb S Nb Nb S Nb Nb Nb Nb S Nb Nb Nb Nb S Nb Nb Nb Nb S Nb Nb S Nb S Nb Nb Nb S Nb S Nb Nb S Nb Nb Nb Nb S Nb Nb Nb Nb S Nb Nb Nb Nb", "substrate_atoms": 150, "positions_from_the_learned_potential_A": [[-8.12, 1.73, 6.77], [-6.08, 2.53, 7.01], [-8.13, 3.37, 6.97], [-6.02, 8.23, 7.52], [-8.21, 9.15, 7.7], [-5.0, 0.68, 7.47], [-4.98, 4.26, 7.96], [-7.1, 4.86, 8.21], [-9.23, 6.54, 8.39], [-7.11, 7.19, 8.29], [-5.97, 1.45, 8.85], [-8.1, 2.31, 8.99], [-5.97, 3.18, 9.05], [-8.11, 7.98, 9.58], [-5.99, 8.86, 9.72], [-7.03, 0.48, 9.79], [-7.03, 3.98, 10.19], [-4.91, 4.66, 10.26], [-7.03, 6.28, 10.44], [-9.15, 6.95, 10.52], [-8.06, 1.22, 10.95], [-5.94, 2.07, 11.05], [-8.06, 2.93, 11.14], [-5.94, 7.75, 11.69], [-8.06, 8.61, 11.79], [-4.87, 0.24, 11.88], [-4.86, 3.74, 12.29], [-6.98, 4.4, 12.36], [-9.11, 6.03, 12.52], [-6.99, 6.69, 12.59], [-5.89, 0.96, 13.07], [-8.02, 1.81, 13.15], [-5.88, 2.67, 13.24], [-8.03, 7.5, 13.73], [-5.92, 8.37, 13.89], [-8.02, 9.22, 13.94], [-6.95, 3.45, 14.35], [-4.81, 4.14, 14.48], [-6.96, 5.77, 14.58], [-9.09, 6.47, 14.68], [-8.01, 0.68, 15.23], [-5.84, 1.56, 15.29], [-7.98, 2.4, 15.38], [-5.92, 7.24, 15.92], [-8.04, 8.08, 15.81], [-6.0, 8.93, 16.19], [-4.72, 3.22, 16.51], [-6.83, 3.87, 16.4], [-9.07, 5.65, 16.69], [-6.97, 6.05, 16.66], [-3.88, 1.73, 6.77], [-1.85, 2.53, 7.01], [-3.9, 3.37, 6.97], [-1.78, 8.23, 7.52], [-3.97, 9.15, 7.7], [-0.77, 0.68, 7.47], [-0.75, 4.26, 7.96], [-2.87, 4.86, 8.21], [-5.0, 6.54, 8.39], [-2.88, 7.19, 8.29], [-1.74, 1.45, 8.85], [-3.87, 2.31, 8.99], [-1.74, 3.18, 9.05], [-3.87, 7.98, 9.58], [-1.76, 8.86, 9.72], [-2.8, 0.48, 9.79], [-2.8, 3.98, 10.19], [-0.67, 4.66, 10.26], [-2.79, 6.28, 10.44], [-4.91, 6.95, 10.52], [-3.83, 1.22, 10.95], [-1.7, 2.07, 11.05], [-3.83, 2.93, 11.14], [-1.71, 7.75, 11.69], [-3.82, 8.61, 11.79], [-0.63, 0.24, 11.88], [-0.63, 3.75, 12.29], [-2.75, 4.41, 12.38], [-4.86, 6.03, 12.55], [-2.74, 6.7, 12.65], [-1.67, 0.99, 13.0], [-3.78, 1.83, 13.15], [-1.67, 2.71, 13.22], [-3.79, 7.51, 13.8], [-1.67, 8.37, 13.92], [-3.79, 9.22, 14.03], [-2.69, 3.52, 14.42], [-0.57, 4.15, 14.5], [-2.7, 5.83, 14.74], [-4.84, 6.46, 14.72], [-3.69, 0.74, 15.17], [-1.58, 1.61, 15.1], [-3.68, 2.45, 15.38], [-1.61, 7.3, 16.0], [-3.81, 8.1, 15.96], [-1.49, 9.03, 16.24], [-0.56, 3.13, 16.52], [-2.66, 3.98, 16.68], [-4.81, 5.5, 16.68], [-2.6, 6.37, 17.14], [0.35, 1.73, 6.77], [-10.32, 2.53, 7.01], [0.34, 3.37, 6.97], [2.45, 8.23, 7.52], [0.26, 9.15, 7.7], [-9.24, 0.68, 7.47], [-9.22, 4.26, 7.96], [1.37, 4.86, 8.21], [-0.76, 6.54, 8.39], [1.36, 7.19, 8.29], [-10.21, 1.45, 8.85], [0.37, 2.31, 8.99], [-10.21, 3.18, 9.05], [0.36, 7.98, 9.58], [2.48, 8.86, 9.72], [-11.27, 0.48, 9.79], [-11.26, 3.98, 10.19], [-9.14, 4.66, 10.26], [1.44, 6.28, 10.44], [-0.68, 6.95, 10.52], [0.41, 1.22, 10.95], [-10.17, 2.07, 11.05], [0.41, 2.93, 11.14], [2.53, 7.75, 11.69], [0.41, 8.61, 11.79], [-9.1, 0.24, 11.88], [-9.1, 3.74, 12.28], [1.49, 4.41, 12.36], [-0.64, 6.03, 12.55], [1.48, 6.69, 12.61], [-10.14, 0.98, 13.02], [0.46, 1.83, 13.12], [-10.13, 2.69, 13.22], [0.43, 7.5, 13.73], [2.56, 8.38, 13.84], [-2.72, 0.01, 13.93], [-11.16, 3.5, 14.4], [-9.05, 4.16, 14.45], [1.53, 5.8, 14.64], [-0.6, 6.46, 14.74], [-12.21, 0.72, 15.1], [-10.08, 1.58, 15.13], [0.53, 2.43, 15.35], [-10.11, 7.34, 15.9], [0.57, 8.14, 15.76], [2.57, 9.07, 16.11], [-9.01, 3.29, 16.46], [-11.1, 3.94, 16.58], [-0.51, 5.45, 16.72], [1.52, 6.33, 16.84], [-6.82, 1.71, 29.07], [-9.61, 4.98, 28.69], [-3.48, 5.72, 28.47], [0.8, 4.08, 28.26], [-7.53, 3.67, 27.6], [-1.41, 6.7, 27.54], [-10.21, 3.22, 26.53], [-3.76, 7.56, 26.6], [0.62, 5.84, 26.45], [-8.14, 2.19, 25.65], [-2.19, 5.24, 25.56], [-10.07, 4.94, 24.62], [-6.32, 3.31, 24.27], [0.46, 4.06, 24.11], [-2.92, 7.25, 24.14], [-9.15, 2.77, 23.43], [-0.92, 6.38, 23.02], [-10.55, 5.15, 22.09], [-6.05, 1.46, 21.95], [-2.65, 5.31, 21.54], [-7.6, 3.91, 21.45], [-0.25, 4.37, 21.04], [-10.07, 3.06, 20.07], [-1.52, 6.54, 19.78], [-7.32, 2.1, 19.74], [-4.11, 6.06, 19.08], [1.48, 5.45, 18.97], [-8.2, 4.12, 18.52], [-0.16, 2.98, 18.83], [-4.71, 7.86, 29.07], [-10.66, 1.9, 28.69], [-4.53, 2.65, 28.47], [-0.25, 1.0, 28.26], [-8.58, 0.6, 27.6], [-2.46, 3.63, 27.54], [-11.27, 0.15, 26.53], [-4.81, 4.48, 26.6], [-0.43, 2.76, 26.45], [-6.03, 8.34, 25.65], [-3.24, 2.17, 25.56], [-11.12, 1.86, 24.62], [-7.37, 0.24, 24.27], [-0.6, 0.98, 24.11], [-3.97, 4.18, 24.14], [-7.04, 8.92, 23.43], [-1.99, 3.28, 23.01], [-11.67, 2.07, 22.04], [-3.9, 7.56, 21.91], [-3.72, 2.24, 21.54], [-8.67, 0.84, 21.33], [-1.29, 1.23, 20.78], [-11.06, 0.2, 20.04], [-2.72, 3.55, 19.75], [-4.97, 8.34, 19.62], [-5.28, 3.16, 18.68], [-11.78, 1.18, 17.34], [-8.27, 1.32, 17.54], [-2.8, 1.35, 17.41], [-5.77, 4.79, 29.07], [-8.56, 8.05, 28.69], [-2.43, 8.8, 28.47], [1.85, 7.15, 28.26], [-6.48, 6.75, 27.6], [-3.51, 0.55, 27.54], [-9.16, 6.3, 26.53], [-5.86, 1.41, 26.6], [1.67, 8.91, 26.45], [-7.09, 5.27, 25.65], [-1.14, 8.32, 25.56], [-9.02, 8.01, 24.62], [-5.27, 6.39, 24.27], [1.51, 7.13, 24.11], [-5.02, 1.1, 24.14], [-8.09, 5.84, 23.43], [-3.02, 0.23, 22.98], [-9.5, 8.22, 22.03], [-4.92, 4.49, 21.86], [-1.61, 8.37, 21.49], [-6.49, 7.06, 21.33], [0.88, 7.4, 20.9], [-8.82, 6.28, 20.13], [-3.75, 0.53, 19.8], [-6.36, 5.23, 19.73], [-2.74, 8.99, 18.17], [2.6, 8.14, 18.26], [-6.9, 7.6, 18.19], [-0.26, 7.69, 17.97]], "relaxed_positions_A": [[-8.12, 1.73, 6.77], [-6.08, 2.53, 7.01], [-8.13, 3.37, 6.97], [-6.02, 8.23, 7.52], [-8.21, 9.15, 7.7], [-5.0, 0.68, 7.47], [-4.98, 4.26, 7.96], [-7.1, 4.86, 8.21], [-9.23, 6.54, 8.39], [-7.11, 7.19, 8.29], [-5.97, 1.45, 8.85], [-8.1, 2.31, 8.99], [-5.97, 3.18, 9.05], [-8.11, 7.98, 9.58], [-5.99, 8.86, 9.72], [-7.03, 0.48, 9.79], [-7.03, 3.98, 10.19], [-4.91, 4.66, 10.26], [-7.03, 6.28, 10.44], [-9.15, 6.95, 10.52], [-8.06, 1.22, 10.95], [-5.94, 2.07, 11.05], [-8.06, 2.93, 11.14], [-5.94, 7.75, 11.69], [-8.06, 8.61, 11.79], [-4.87, 0.24, 11.88], [-4.86, 3.74, 12.3], [-6.97, 4.4, 12.36], [-9.11, 6.03, 12.52], [-6.99, 6.69, 12.59], [-5.9, 0.96, 13.07], [-8.01, 1.82, 13.16], [-5.89, 2.67, 13.25], [-8.03, 7.5, 13.74], [-5.91, 8.38, 13.91], [-8.03, 9.21, 13.95], [-6.95, 3.46, 14.37], [-4.81, 4.14, 14.5], [-6.97, 5.76, 14.58], [-9.09, 6.46, 14.7], [-8.01, 0.7, 15.29], [-5.84, 1.57, 15.25], [-7.98, 2.4, 15.41], [-5.93, 7.24, 15.94], [-8.04, 8.07, 15.83], [-6.0, 8.92, 16.16], [-4.76, 3.21, 16.53], [-6.85, 3.88, 16.47], [-9.08, 5.61, 16.71], [-6.98, 6.04, 16.64], [-3.88, 1.73, 6.77], [-1.85, 2.53, 7.01], [-3.9, 3.37, 6.97], [-1.78, 8.23, 7.52], [-3.97, 9.15, 7.7], [-0.77, 0.68, 7.47], [-0.75, 4.26, 7.96], [-2.87, 4.86, 8.21], [-5.0, 6.54, 8.39], [-2.88, 7.19, 8.29], [-1.74, 1.45, 8.85], [-3.87, 2.31, 8.99], [-1.74, 3.18, 9.05], [-3.87, 7.98, 9.58], [-1.76, 8.86, 9.72], [-2.8, 0.48, 9.79], [-2.8, 3.98, 10.19], [-0.67, 4.66, 10.26], [-2.79, 6.28, 10.44], [-4.91, 6.95, 10.52], [-3.83, 1.22, 10.95], [-1.7, 2.07, 11.05], [-3.83, 2.93, 11.14], [-1.71, 7.75, 11.69], [-3.82, 8.61, 11.79], [-0.63, 0.24, 11.88], [-0.63, 3.76, 12.3], [-2.75, 4.41, 12.38], [-4.86, 6.04, 12.55], [-2.75, 6.7, 12.65], [-1.67, 0.99, 13.02], [-3.78, 1.84, 13.15], [-1.67, 2.71, 13.23], [-3.79, 7.51, 13.81], [-1.68, 8.37, 13.94], [-3.8, 9.22, 14.04], [-2.69, 3.52, 14.44], [-0.58, 4.15, 14.51], [-2.71, 5.82, 14.74], [-4.85, 6.46, 14.73], [-3.7, 0.75, 15.2], [-1.59, 1.6, 15.13], [-3.68, 2.45, 15.41], [-1.59, 7.29, 16.02], [-3.79, 8.09, 15.97], [-1.54, 9.02, 16.25], [-0.58, 3.14, 16.56], [-2.69, 4.0, 16.72], [-4.83, 5.51, 16.68], [-2.63, 6.36, 17.12], [0.35, 1.73, 6.77], [-10.32, 2.53, 7.01], [0.34, 3.37, 6.97], [2.45, 8.23, 7.52], [0.26, 9.15, 7.7], [-9.24, 0.68, 7.47], [-9.22, 4.26, 7.96], [1.37, 4.86, 8.21], [-0.76, 6.54, 8.39], [1.36, 7.19, 8.29], [-10.21, 1.45, 8.85], [0.37, 2.31, 8.99], [-10.21, 3.18, 9.05], [0.36, 7.98, 9.58], [2.48, 8.86, 9.72], [-11.27, 0.48, 9.79], [-11.26, 3.98, 10.19], [-9.14, 4.66, 10.26], [1.44, 6.28, 10.44], [-0.68, 6.95, 10.52], [0.41, 1.22, 10.95], [-10.17, 2.07, 11.05], [0.41, 2.93, 11.14], [2.53, 7.75, 11.69], [0.41, 8.61, 11.79], [-9.1, 0.24, 11.88], [-9.1, 3.74, 12.29], [1.49, 4.4, 12.37], [-0.64, 6.03, 12.56], [1.48, 6.68, 12.61], [-10.13, 0.98, 13.04], [0.46, 1.84, 13.14], [-10.13, 2.69, 13.24], [0.43, 7.5, 13.74], [2.55, 8.37, 13.86], [-2.73, 0.01, 13.94], [-11.17, 3.5, 14.41], [-9.05, 4.15, 14.47], [1.52, 5.79, 14.66], [-0.6, 6.46, 14.75], [-12.21, 0.72, 15.13], [-10.07, 1.57, 15.17], [0.53, 2.43, 15.38], [-10.11, 7.32, 15.92], [0.55, 8.13, 15.79], [2.55, 9.05, 16.14], [-9.02, 3.26, 16.5], [-11.1, 3.93, 16.61], [-0.53, 5.45, 16.75], [1.51, 6.31, 16.86], [-6.79, 1.79, 29.12], [-9.59, 5.05, 28.74], [-3.45, 5.8, 28.52], [0.82, 4.16, 28.31], [-7.5, 3.75, 27.65], [-1.38, 6.78, 27.59], [-10.19, 3.3, 26.58], [-3.73, 7.64, 26.65], [0.64, 5.91, 26.5], [-8.11, 2.27, 25.7], [-2.17, 5.32, 25.6], [-10.05, 5.02, 24.67], [-6.29, 3.39, 24.32], [0.48, 4.13, 24.16], [-2.89, 7.33, 24.19], [-9.12, 2.84, 23.48], [-0.87, 6.46, 23.08], [-10.53, 5.22, 22.13], [-6.0, 1.48, 22.0], [-2.63, 5.4, 21.58], [-7.57, 3.91, 21.46], [-0.24, 4.44, 21.09], [-10.13, 3.11, 20.1], [-1.56, 6.65, 19.8], [-7.17, 2.05, 19.7], [-4.16, 6.2, 19.02], [1.44, 5.48, 19.01], [-8.28, 4.05, 18.57], [-0.25, 3.1, 18.84], [-4.69, 7.94, 29.12], [-10.64, 1.98, 28.74], [-4.51, 2.72, 28.52], [-0.23, 1.08, 28.31], [-8.56, 0.68, 27.65], [-2.43, 3.7, 27.59], [-11.24, 0.23, 26.58], [-4.79, 4.56, 26.65], [-0.41, 2.84, 26.5], [-6.01, 8.42, 25.7], [-3.22, 2.24, 25.6], [-11.1, 1.94, 24.67], [-7.35, 0.31, 24.32], [-0.57, 1.06, 24.16], [-3.95, 4.26, 24.19], [-7.02, 8.99, 23.48], [-1.94, 3.38, 23.08], [-11.65, 2.13, 22.08], [-3.88, 7.65, 21.95], [-3.66, 2.33, 21.61], [-8.61, 0.91, 21.35], [-1.26, 1.27, 20.78], [-10.95, 0.2, 20.06], [-2.71, 3.65, 19.79], [-5.13, 8.46, 19.55], [-5.2, 3.32, 18.75], [-11.85, 1.2, 17.41], [-8.7, 1.21, 17.84], [-2.7, 1.37, 17.43], [-5.74, 4.86, 29.12], [-8.53, 8.13, 28.74], [-2.4, 8.87, 28.52], [1.88, 7.23, 28.31], [-6.45, 6.83, 27.65], [-3.49, 0.63, 27.59], [-9.14, 6.38, 26.58], [-5.84, 1.49, 26.65], [1.7, 8.99, 26.5], [-7.06, 5.35, 25.7], [-1.11, 8.39, 25.6], [-8.99, 8.09, 24.67], [-5.24, 6.46, 24.32], [1.53, 7.21, 24.16], [-5.0, 1.18, 24.19], [-8.07, 5.92, 23.48], [-2.96, 0.32, 23.03], [-9.48, 8.28, 22.07], [-4.93, 4.57, 21.93], [-1.54, 8.45, 21.57], [-6.47, 7.09, 21.39], [0.88, 7.47, 20.93], [-8.85, 6.27, 20.2], [-3.79, 0.65, 19.82], [-6.41, 5.31, 19.72], [-2.8, 9.02, 18.25], [2.65, 8.08, 18.28], [-7.04, 7.51, 18.25], [-0.25, 7.76, 18.02]], "largest_force_eV_per_A": 0.064}, "notes_on_the_results": {"warnings": ["The joined cell has rearranged, moving an atom of Nb in Nb₂₁S₈ by 2.2 Å, and another search could end elsewhere."]}, "run_times": ["structure search with the learned potential PET-MAD and D3 (237 atoms): 1,125 s on 16 vCPUs (AMD EPYC).", "r²SCAN+rVV10 relaxation of a slab in our DFT code, 7 runs (87 to 237 atoms): 67 to 1,979 s each on 16 vCPUs (AMD EPYC, Intel Xeon).", "r²SCAN+rVV10 single point of a slab in our DFT code, 3 runs (237 atoms): 228 to 676 s each on 60 vCPUs (AMD EPYC, Intel Xeon).", "r²SCAN+rVV10 single point of a slab in our DFT code, 4 runs (87 to 150 atoms): 88 to 203 s each on 16 vCPUs (Intel Xeon)."]}